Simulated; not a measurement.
{"formula": "CaZnSnF6", "space_group": "P312", "property": "effective masses", "method": {"name": "r²SCAN without spin–orbit coupling or phonons, as the bare bands' conductivity masses, averaged over each edge's carriers at 300 K", "program": "The DFT code and BoltzTraP2 26.3.1", "known_error": "In our tests against HSE06 with spin–orbit coupling, r²SCAN's mean masses were 8% off for the electrons of 12 semiconductors and 13% off for the holes of nine, which were mostly too light."}, "notes": ["A carrier's mass is the harmonic mean over directions.", "The distance to the next band is the least at one k-point, among the states within 0.1 eV of the edge.", "Spin–orbit coupling on its heavy atoms can change the masses markedly.", "Coordinates of k are in the reciprocal axes of the conventional cell.", "The remaining notes are on the crystal's structure and ground state.", "The gap of a halide in r²SCAN is typically 25 to 35% too narrow, by our tests."], "values": {"electron_mass_mₑ": 0.71, "electron_masses_by_direction_mₑ": {"in the ab plane": 0.77, "along c": 0.62}, "electron_density_of_states_mass_mₑ": 0.7, "effective_density_of_conduction_states_at_300_K_per_cm3": 1.5e+19, "conduction_bottom_at": "A", "distance_to_the_next_conduction_band_eV": 1.73, "hole_mass_mₑ": 1.4, "hole_masses_by_direction_mₑ": {"in the ab plane": 1.4, "along c": 1.4}, "hole_density_of_states_mass_mₑ": 2.1, "effective_density_of_valence_states_at_300_K_per_cm3": 7.5e+19, "valence_top_at": "near k = (0.67, −0.33, 0.25)", "distance_to_the_next_valence_band_eV": 2.14}, "structure": {"cell": {"a": 5.631, "c": 5.004}, "sites": [["Ca", "1a", 0, 0, 0], ["Zn", "1c", "1/3", "2/3", 0], ["Sn", "1f", "2/3", "1/3", 0.5], ["F", "6l", 0.0322, 0.3606, 0.2238]], "relaxed_in": "r²SCAN", "starting_structure": "a calculated one from the Alexandria database"}, "ground_state": {"method": "r²SCAN", "program": "dft", "energy_above_hull_meV_per_atom": 111, "magnetic_order": "none"}, "run_times": {"this_property": ["r²SCAN single point with band energies, 3 runs (9 atoms, 80 k-points): from 9 s (bands at 1 k-point) to 21 s (bands at 111 k-points) on 4 vCPUs (AMD EPYC), summing to 46 s.", "r²SCAN single point with band energies, 3 runs (9 atoms, 80 k-points): from 11 s (bands at 222 k-points) to 13 s (bands at 320 k-points) on 16 vCPUs (AMD EPYC), summing to 35 s.", "BoltzTraP2, band interpolation and Boltzmann transport (9 atoms, 2 bands, 358 irreducible k-points): 6 s on 4 vCPUs (AMD EPYC).", "Together these used 13 vCPU-minutes."]}}